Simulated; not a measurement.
{"step": "CH2CCHC(CH2)O* → CH2C(O)CHCCH* + H*", "face": "NiAl(100)", "about": "Part of a network of reactions for the thermal atomic layer deposition of NiAl on itself. The slab was cut from the crystal at rev-vdW-DF2's lattice (a = 2.881 Å), and is 8.6 Å thick, with its lowest 57% of atoms held and Al outermost. In rev-vdW-DF2 its surface energy is 26% above that of the lowest face that was tried, (110), at chemical potentials midway between those of the film's equilibria with its two neighbouring solids. In rev-vdW-DF2's tests of this slab with Cl, CO and an adatom, a finer k-mesh than the energies' moved an energy of adsorption by up to 0.02 eV (1.4%), a wider cell (where the site was the same) by 0.007 eV (0.4%), and more held layers by 0.03 eV (1.9%), where the percentages are of those energies' mean size.", "method": "Plane-wave PAW DFT in our DFT code. rev-vdW-DF2 made the structures and vibrations, from starts that learned potentials proposed, and r²SCAN+rVV10, optB88-vdW and RPBE are single points on those structures. optB88-vdW is close kin to rev-vdW-DF2, so their agreement shows little, and RPBE has no dispersion, so it binds large fragments too weakly. A star marks what is adsorbed. Each fragment is alone in its cell on a clean face, where a film that grows is crowded and rough. Energies are electronic, with no zero-point energy unless they say so. The slab is Al48Ni36, with its lowest 48 atoms held, in a cell of 1.00 nm² by 25 Å, with a dipole correction. Its k-mesh is 2×2 shifted for structures and 3×3 shifted for energies, which are extrapolated from a Gaussian smearing of 0.2 eV. Each energy had a search for lower electronic states. rev-vdW-DF2's also tested for a magnet, and the other methods have spin only where it found one. Wavenumbers are with the slab held still, so by the reduced mass the stretch of a bond to one of its atoms is too low, by up to about half where that atom is much the lighter. Reactants and products are each at their lowest found, and apart, from runs that aren't among those timed here. Atoms count as bonded within 1.22 times the sum of their covalent radii plus 0.1 Å, and hollows of different stacking aren't told apart.", "search": "The learned potential PET-MAD began 18 scans and 40 guesses with the bonds half made, and refined the lowest, which it also tried at 24 other places. Another learned potential climbed from 32 copies of the lowest tops. DFT tried 2 of the lowest paths, and a lower one may exist. Moves between sites and conformers are taken to be faster than the step. One calculator jumped between all these structures, which is the likely cause of any warning on its trajectory's energy.", "known_errors": ["Against 15 barriers of small molecules on Ru, Rh, Ir and NiAl, derived from measurements (three are those of functionals that match molecular beams, one of them RPBE), the mean absolute error was 0.41 eV (46% of the mean size) in rev-vdW-DF2, 0.50 (55%) in r²SCAN+rVV10, 0.35 (39%) in optB88-vdW and 0.16 (18%) in RPBE. On average rev-vdW-DF2 put the 7 from the gas 0.56 eV (77%) too low, the 5 splittings on the surface 0.29 eV (31%) too low and the 3 recombinations 0.28 eV (22%) too high. In rev-vdW-DF2, 29 differences between them of over 0.2 eV (0.87 on average) were 58% off, and 86% had the right sign. So rev-vdW-DF2 missed our pass mark (0.2 eV and 25%, with differences under 50% off and 85% right in sign). RPBE met it. Trends between faces are barely tested. No measured case had a halogen, a precursor or a large ligand, or was on Mo or a silicide.", "A random 162 steps were searched again on PET-MAD alone, about three times as hard and from another seed. In rev-vdW-DF2 its top was over 0.1 eV lower (about 14% of a typical barrier) in 24, and that much higher in 11. Only 10 of the lower ones were converged saddles that lead to the products, and those were at most 0.5 eV lower.", "As a test of the program alone, VASP made r²SCAN+rVV10 single points on the same structures for 1099 steps of smaller fragments without spin. Its barriers differed from our DFT code's by a mean 0.004 eV (0.6% of their mean size), and by at most 0.03."], "outcome": "The top is a saddle that was converged on DFT's forces, with a negative curvature along its mode. DFT relaxations from its two sides gave the structures before and after it. Those could stop at 0.05 eV/Å, so either may be a shelf and no true minimum.", "top_above_the_reactants_eV": {"rev-vdW-DF2": 0.63, "r²SCAN+rVV10": 0.7, "optB88-vdW": 0.61, "RPBE": 0.72, "range": "0.11 eV, 17% of their mean size (0.09 eV without RPBE)"}, "reaction_energy_eV": {"rev-vdW-DF2": -0.32, "r²SCAN+rVV10": -0.31, "optB88-vdW": -0.38, "RPBE": -0.24, "range": "0.14 eV, 45% of their mean size (0.07 eV without RPBE)", "signs": "agree"}, "rates": {"about": "By transition-state theory, at kT/h over the highest in free energy of the top and the two sides, with no tunnelling, diffusion or count of equivalent paths. Where two fragments meet, a constant is per site, and is to be multiplied by both coverages. The adsorbate's atoms vibrate harmonically on a rigid slab, with imaginary modes and those under 50 cm⁻¹ raised to that, which understates the entropy of what is loosely bound.", "°C": [200, 300, 400], "forward": {"rev-vdW-DF2_zero_point_change_to_the_top_eV": -0.14, "rev-vdW-DF2_prefactor_over_the_top_at_300_°C_per_s": "4.8e+12", "log10_rate_constant_per_s": {"rev-vdW-DF2": [7.4, 8.4, 9.1], "r²SCAN+rVV10": [6.7, 7.8, 8.6], "optB88-vdW": [7.7, 8.6, 9.2], "RPBE": [6.5, 7.6, 8.4], "range": [1.2, 1.0, 0.8], "range_without_RPBE": [1.0, 0.8, 0.6]}}, "backward": {"rev-vdW-DF2_zero_point_change_to_the_top_eV": -0.01, "rev-vdW-DF2_prefactor_over_the_top_at_300_°C_per_s": "6.5e+12", "log10_rate_constant_per_s": {"rev-vdW-DF2": [2.8, 4.5, 5.8], "r²SCAN+rVV10": [2.2, 4.1, 5.4], "optB88-vdW": [2.4, 4.2, 5.5], "RPBE": [2.7, 4.4, 5.7], "range": [0.6, 0.4, 0.4], "range_without_RPBE": [0.6, 0.4, 0.4]}}}, "in_rev-vdW-DF2": {"apart": {"CH2CCHC(CH2)O*": "C to 1 Al (×4); O to 1 Al", "CH2C(O)CHCCH*": "C to 2 Al (×2); C to 1 Al (×2); O to 2 Al", "H*": "H to 1 Al"}, "along_the_path": {"before": {"eV_against_the_top_on_the_structures_mesh": -0.64, "parting_C1–H3_Å": 1.1, "bonded": "C to 1 Al (×4); O to 1 Al"}, "top": {"eV_against_the_top_on_the_structures_mesh": 0.0, "parting_C1–H3_Å": 1.65, "bonded": "C to 1 Al (×3); H to 1 Al; C to 2 Al; O to 1 Al"}, "after": {"eV_against_the_top_on_the_structures_mesh": -0.39, "parting_C1–H3_Å": 2.68, "bonded": "C to 1 Al (×4); H to 1 Al; O to 1 Al"}}, "at_the_top": {"bonds_to_the_slab_Å": {"C1–Al(s)": [2.04], "H3–Al(s)": [1.68], "C4–Al(s)": [1.98, 2.35], "C5–Al(s)": [2.24], "C8–Al(s)": [2.1], "O11–Al(s)": [1.83]}, "own_bonds_Å": {"C1–C4": 1.42, "C4–C5": 1.45, "C5–C7": 1.44, "C7–C8": 1.44, "C7–O11": 1.33}, "bader_charge_e": -3.49, "bader_charges_e": {"C1": -0.64, "C4": -0.82, "C5": -0.36, "C7": 0.59, "C8": -0.52, "O11": -1.36}, "work_function_eV": {"clean": 4.22, "with_it": 4.09}, "largest_move_of_a_slab_atom_Å": 0.19, "wavenumbers_cm-1": "878i 129 159 167 264 312 353 374 396 432 464 574 605 657 704 716 734 869 896 929 991 1045 1077 1164 1281 1295 1355 1422 1546 2963 2989 3001 3065", "structure_Å": "C1 0.00 0.00 1.72; H2 0.32 -0.17 2.76; H3 1.40 0.87 1.64; C4 -1.09 0.87 1.48; C5 -1.37 2.16 2.08; H6 -0.65 2.64 2.77; C7 -2.70 2.70 2.03; C8 -2.99 4.11 2.16; H9 -3.99 4.33 2.54; H10 -2.20 4.71 2.62; O11 -3.68 1.90 1.65; Al(s) 0.22 -1.21 0.09; Al(s) 1.85 1.16 0.05; Al(s) -2.23 0.36 -0.06; Al(s) -0.70 2.66 0.00; Al(s) -3.01 4.48 0.09; Al(s) -4.56 2.00 0.04"}}, "run_times": ["a search for a fragment's poses with the learned potential PET-MAD (95 atoms): 563 s on 16 vCPUs (Intel Xeon).", "a search for a step's saddles with the learned potential PET-MAD (95 atoms): 931 s on 16 vCPUs (Intel Xeon).", "rev-vdW-DF2 search for a saddle and its ends in our DFT code, with the learned potential PET-MAD choosing the steps (95 atoms): 1,340 s on 16 vCPUs (Intel Xeon).", "rev-vdW-DF2 relaxation of a slab in our DFT code (84 atoms): 53 s on 16 vCPUs (Intel Xeon).", "rev-vdW-DF2 single point on a slab in our DFT code, with a search for lower electronic states, 3 runs (84 to 95 atoms): 25 to 516 s each on 16 vCPUs (AMD EPYC, Intel Xeon).", "r²SCAN+rVV10 single point on a slab in our DFT code, with a search for lower electronic states, 2 runs (84 to 95 atoms): 114 to 214 s each on 16 vCPUs (AMD EPYC, Intel Xeon).", "optB88-vdW single point on a slab in our DFT code, with a search for lower electronic states, 2 runs (84 to 95 atoms): 35 to 37 s each on 16 vCPUs (AMD EPYC).", "RPBE single point on a slab in our DFT code, with a search for lower electronic states, 2 runs (84 to 95 atoms): 35 to 58 s each on 16 vCPUs (Intel Xeon).", "searches for saddles and their ends with a learned potential, and not DFT (95 atoms): 24 s on one shared H100.", "rev-vdW-DF2 force constants of an adsorbate by finite differences in our DFT code, 2 runs (95 atoms): 368 to 905 s each on 16 vCPUs (AMD EPYC, Intel Xeon)."]}